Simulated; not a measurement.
{"formula": "Sr2MgAu7", "space_group": "P-4m2", "property": "optical response and colour of a metal", "method": {"name": "r²SCAN", "program": "dft", "known_error": "In our tests on 21 metals, its reflectance near 633 nm missed the measured one by 4 percentage points in the median, but by 19 to 28 in copper, TiN and AuAl₂, and in an earlier test by 38 in VN."}, "notes": ["The spectrum is that of independent particles, without local fields or spin–orbit coupling. The free electrons' damping isn't calculated, but taken as 0.1 eV. The transitions between bands are smeared by 0.1 eV, and their lifetimes, which would smooth peaks and dips, are left out.", "A reflectance is a flat surface's at normal incidence, and the colour is that of its mirror reflection in daylight. They and ε are means over polarisations. The film is free-standing and has that mean ε, and the sunlight is AM1.5G. The sphere is far smaller than the wavelength, and a value for a range is a mean over photon energy.", "r²SCAN puts the filled d bands of Au too high, so any transitions from them begin too low, in a true metal by some tenths of an eV.", "The lowest plasmon is taken as the first energy at which ε₁ rises through zero with an ε₂ under 2, or under 5 if that zero is sharp. The strongest peak of energy loss can lie far higher."], "structure": {"cell": {"a": 4.155, "c": 13.053}, "sites": [["Sr", "2g", 0, 0.5, 0.2606], ["Mg", "1a", 0, 0, 0], ["Au", "1b", 0.5, 0.5, 0], ["Au", "1c", 0.5, 0.5, 0.5], ["Au", "1d", 0, 0, 0.5], ["Au", "2g", 0, 0.5, 0.6471], ["Au", "2g", 0, 0.5, 0.855]], "relaxed_in": "r²SCAN", "starting_structure": "a calculated one from the Alexandria database"}, "values": {"unscreened_plasma_energy_of_free_electrons_eV": 4.3, "least_unscreened_plasma_energy_over_polarisations_eV": 4.14, "polarisation_of_plasmon_and_onset": "along c", "lowest_plasmon_eV": 7.29, "interband_onset_eV": null, "reflectance_percent": {"450 nm": 44, "550 nm": 54, "633 nm": 62, "650 nm": 62}, "permittivity_at_633_nm": {"ε1": -8.0, "ε2": 10}, "interband_ε2": {"0.5 eV": 83, "0.75 eV": 42, "1 eV": 26, "1.25 eV": 17, "1.5 eV": 15, "2 eV": 9.4, "3 eV": 6.4, "5 eV": 5.4}, "plasmonic_quality_−ε1/ε2_at_633_nm": 0.79, "colour_CIELAB": {"L*": 79, "a*": 2, "b*": 12, "C*": 12}, "sunlight_absorbed_by_an_opaque_piece_percent": 36, "daylight_through_a_10_nm_film_percent": 45, "width_of_hyperbolic_range_eV": 0.0, "absorption_of_a_small_sphere_in_water_um2_per_um3": {"400 to 700 nm": 31, "700 to 1350 nm": 6.5}, "mean_interband_ε2_from_800_to_2500_nm": 31}, "ground_state": {"method": "r²SCAN", "program": "dft", "energy_above_hull_meV_per_atom": 66, "magnetic_order": "none"}, "notes_on_the_results": {"notes": ["The free electrons' plasma energy is 4.30 eV (4.1 across c and 4.6 along c). The plasmon is given for light polarised along c, where the crystal conducts best. That polarisation's ε₁ first rises through zero at 3.56 eV, but with an ε₂ of 4.9 that is too damped to count as a plasmon. With such a loss a zero counts only if its width is under a fifth of its energy, and this one's width is 2.27 eV. The lowest zero that is sharp, or has little loss, is the plasmon at 7.29 eV. By axis, the lowest plasmons are: none under 8 eV (a zero at 3.01 eV is too damped) across c and 7.29 eV (a zero at 3.56 eV is too damped) along c.", "For light polarised along c, the ε₂ of the transitions between bands is already over 1 at 0.3 eV, the lowest energy that is looked at, so no onset is given. A clear window, in which it stays under 1 just above the plasmon, is looked for only where the plasmon lies under 5 eV.", "At 633 nm, by axis, ε is −4.9 + 10i across c and −14 + 11i along c. Depending on the polarisation, it reflects 55% across c and 75% along c, a contrast of 21 points by the unrounded values.", "The absorption of a small sphere of it in water has no strong, clear peak between 0.5 and 5 eV, but rises to 82 μm² per μm³ by 5 eV. The sphere's plasmon needs ε₁ near −3.5 and a small ε₂.", "From 3.02 eV to 3.29 eV, ε₁ is negative for one polarisation and positive for another, and that is the widest of several such stretches. But to count as hyperbolic it has to be larger in size than ε₂ in both, and no such range is 0.05 eV wide. Within that stretch it comes nearest at 3.16 eV, where ε is 0.82 + 7.7i across c and −1.8 + 5.0i along c."]}, "run_times": {"this_property": ["r²SCAN single point with independent-particle optics (10 atoms, 256 k-points, 128-point k-mesh for the optics, 159 bands, k·p interpolation between the k-points): 2.0 min on 4 vCPUs (Intel Xeon)."]}}